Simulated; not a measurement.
{"formula": "TmCrO4", "space_group": "I4_122", "property": "phonon spectrum", "method": {"name": "harmonic phonons by finite displacements in r²SCAN+U", "program": "Our DFT code for the forces and phonopy 4.13 for the dynamical matrices, with our own scripts for the force constants, their interpolation and the sums", "known_error": "In our tests of r²SCAN on magnetic insulators, mostly with a U, the highest optical frequency at Γ, without any longitudinal shift, was typically 1% from the measured one and at worst 35% (17 crystals), and the entropy, which lacks the spins' part, up to 22% too low (4). Those tests had phonopy's usual interpolation, and not this one, which hasn't been tested against measurement. It's least sure for the softest sound waves, which it can make too stiff or too soft, and so for the displacements, above all in layers, chains or molecules."}, "notes": ["The force constants are from frozen waves at 4 distinct wavevectors, on a superlattice that is at least 11 Å across.", "The LO–TO splitting is from Born charges and ε∞ found by perturbation theory in our DFT code with PBEsol+U, on the crystal as relaxed in PBEsol+U, with a U of 2.8 eV on Cr, so the longitudinal modes and the highest frequency are less sure than the rest.", "The sums over the modes are given whether or not the crystal survives to each temperature, and leave out anharmonicity, thermal expansion and the spins' part.", "The sums also lack the part of the 4f electrons that are held in the core.", "An instability between the calculated wavevectors could be missed, as could a weak one to a uniform strain.", "The Debye temperature is that of a Debye spectrum with the same mean frequency, and can lie far from the usual one, which rests on the sound waves.", "Wavevectors q are in the reciprocal axes of the conventional cell.", "Our tests of these vibrations against measurement had no crystal with a partly filled 4f shell in the core.", "The remaining notes are on the crystal's structure and ground state.", "Tm is calculated as trivalent, with its 4f electrons held in the core, so their moment and levels are left out. Its PAW file is pslibrary's, regenerated with an added f projector that was set by agreement with VASP.", "Tm's empty 4f level may really lie below the conduction band, and narrow the gap.", "r²SCAN+U can choose the wrong magnetic order, or give one to a crystal that really has none.", "With a U, an order of the d orbitals can distort a crystal far more than it really does."], "caution": "Some of these results are doubtful; see the notes after them.", "structure": {"cell": {"a": 7.012, "c": 6.173}, "sites": [["Tm", "4a", 0, 0, 0], ["Cr", "4b", 0, 0, 0.5], ["O", "16g", 0.0047, 0.1848, 0.3237]], "relaxed_in": "r²SCAN+U (U = 1 eV on Cr)", "starting_structure": "a measured one from the Crystallography Open Database"}, "values": {"has_imaginary_modes": false, "highest_frequency_cm-1": 952, "optical_frequencies_at_gamma_cm-1": [93, 111, 111, 120, 159, 159, 180, 184, 184, 191, 239, 252, 252, 267, 267, 269, 308, 308, 326, 383, 392, 392, 396, 430, 448, 774, 774, 800, 804, 823, 869, 869, 908], "frequencies_at_zone_boundary_cm-1": {"q = (0, 0, 1)": [53, 56, 98, 98, 109, 126, 168, 169, 191, 191, 195, 196, 234, 234, 263, 267, 271, 271, 271, 279, 280, 302, 370, 382, 404, 404, 420, 420, 739, 819, 819, 823, 833, 894, 894, 897], "q = (1/2, 0, 1/2)": [72, 94, 105, 115, 128, 135, 137, 160, 166, 167, 196, 202, 233, 248, 256, 256, 270, 279, 294, 301, 324, 324, 348, 362, 386, 408, 423, 457, 762, 781, 808, 810, 844, 847, 890, 952], "q = (1/2, 1/2, 0)": [78, 79, 108, 110, 128, 137, 157, 163, 175, 175, 186, 190, 210, 213, 241, 261, 267, 272, 288, 300, 328, 341, 342, 343, 420, 423, 423, 434, 772, 809, 813, 819, 823, 871, 882, 930]}, "dispersion_cm-1": {"(ζ, 0, 0)": {"ζ = 0": [0, 0, 0, 93, 111, 113, 120, 159, 159, 180, 184, 191, 214, 239, 252, 253, 267, 269, 283, 308, 308, 326, 383, 392, 394, 396, 430, 448, 774, 800, 804, 823, 833, 869, 896, 908], "ζ = 1/2*": [42, 66, 100, 113, 123, 126, 141, 161, 177, 178, 188, 202, 202, 239, 246, 256, 259, 275, 277, 300, 309, 338, 339, 384, 405, 411, 428, 436, 765, 803, 820, 820, 834, 866, 884, 923], "ζ = 1": [53, 56, 98, 98, 109, 126, 168, 169, 191, 191, 195, 196, 234, 234, 263, 267, 271, 271, 271, 279, 280, 302, 370, 382, 404, 404, 420, 420, 739, 819, 819, 823, 833, 894, 894, 897]}, "(ζ, ζ, 0)": {"ζ = 0": [0, 0, 0, 93, 111, 113, 120, 159, 159, 180, 184, 191, 214, 239, 252, 253, 267, 269, 283, 308, 308, 326, 383, 392, 394, 396, 430, 448, 774, 800, 804, 823, 833, 869, 896, 908], "ζ = 1/4*": [49, 57, 85, 110, 113, 123, 126, 163, 169, 181, 184, 192, 207, 239, 245, 253, 258, 286, 286, 304, 308, 324, 366, 376, 399, 414, 428, 445, 773, 801, 805, 821, 844, 870, 874, 925], "ζ = 1/2": [78, 79, 108, 110, 128, 137, 157, 163, 175, 175, 186, 190, 210, 213, 241, 261, 267, 272, 288, 300, 328, 341, 342, 343, 420, 423, 423, 434, 772, 809, 813, 819, 823, 871, 882, 930]}, "(0, 0, ζ)": {"ζ = 0": [0, 0, 0, 93, 111, 111, 120, 159, 159, 184, 184, 190, 239, 252, 252, 267, 267, 269, 288, 308, 308, 326, 383, 392, 392, 414, 430, 448, 774, 774, 804, 823, 869, 869, 901, 908], "ζ = 1/2*": [71, 72, 89, 94, 118, 138, 141, 149, 156, 194, 197, 209, 218, 252, 253, 258, 265, 294, 304, 306, 317, 324, 341, 358, 367, 417, 418, 463, 762, 790, 794, 834, 837, 858, 878, 952], "ζ = 1": [53, 56, 98, 98, 109, 126, 168, 169, 191, 191, 195, 196, 234, 234, 263, 267, 271, 271, 271, 279, 280, 302, 370, 382, 404, 404, 420, 420, 739, 819, 819, 823, 833, 894, 894, 897]}}, "density_of_states": {"bin_width_cm-1": 50, "percent_of_modes": [1, 6, 13, 13, 8, 14, 8, 6, 8, 1, 0, 0, 0, 0, 0, 6, 8, 5, 3, 0]}, "mean_frequency_cm-1": 375, "mean_frequency_by_element_cm-1": {"Tm": 129, "Cr": 406, "O": 429}, "debye_temperature_of_the_mean_frequency_K": 719, "widest_gap_cm-1": 276, "branch_groups": [{"branches": 28, "range_cm-1": [0, 463], "kinetic_energy_percent": {"O": 63, "Tm": 21, "Cr": 16}}, {"branches": 8, "range_cm-1": [739, 952], "kinetic_energy_percent": {"O": 80, "Cr": 20}}], "zero_point_energy_meV_per_atom": 69.7, "vibrational_free_energy_meV_per_atom": {"50 K": 70, "100 K": 68, "200 K": 58, "298 K": 41, "600 K": -48, "1000 K": -220}, "vibrational_entropy_J_per_K_mol_atoms": {"50 K": 1.3, "100 K": 5.2, "200 K": 13.6, "298 K": 20.4, "600 K": 35.1, "1000 K": 47.1}, "isochoric_heat_capacity_J_per_K_mol_atoms": {"50 K": 3.1, "100 K": 8.7, "200 K": 15.4, "298 K": 18.7, "600 K": 22.8, "1000 K": 24.1}, "isochoric_specific_heat_at_298_K_J_per_g_K": 0.394, "mean_on_site_force_constant_N_per_m": {"Tm": 206, "Cr": 736, "O": 238}, "rms_displacement_along_one_axis_at_298_K_Å": {"Tm": 0.067, "Cr": 0.064, "O": 0.093}, "rms_displacement_along_one_axis_at_0_K_Å": {"Tm": 0.03, "Cr": 0.036, "O": 0.06}, "rms_displacement_by_axis_at_298_K_Å": {"Tm": {"c": 0.062, "perpendicular to c": 0.069}, "Cr": {"c": 0.056, "perpendicular to c": 0.068}, "O": {"c": 0.082, "perpendicular to c": 0.098}}}, "ground_state": {"method": "r²SCAN+U", "program": "our DFT code", "energy_above_hull_meV_per_atom": 0, "magnetic_order_without_4f_moments": "ferromagnetic"}, "notes_on_the_results": {"notes": ["For the interpolation, each force constant, apart from the dipoles' part, which is summed by Ewald's method, is shared among its pair's periodic images, with weights that fall as the seventh power of their distance, and the shares are then adjusted to meet Born and Huang's conditions of rotational invariance and zero stress. That leaves the modes at the superlattice's own wavevectors as they were calculated.", "The optical frequencies at Γ are without the shift of the longitudinal modes, which takes none above the highest.", "The zone's boundary is listed only where a wave doubles the cell. The softest mode there has 66% of its kinetic energy on Tm, 17% on Cr and 16% on O, and moves the atoms mostly perpendicular to c.", "The forces are those of its calculated ferromagnetic order at 0 K.", "Its d or f orbitals are ordered, and how its modes split depends on which of their states the search found.", "The dispersion's lines are in the reciprocal axes of the conventional cell, and run from Γ up to the wave that doubles the primitive cell. A point with * is interpolated, which is least sure for the lowest branches, and can make a real mode imaginary, or an imaginary one real. At ζ = 0 the longitudinal modes have their shift for that direction.", "The remaining notes are on the crystal's structure and ground state.", "The crystal's structure is within 0.1 Å of space group I4_1/amd.", "The crystal's relaxation began in space group I4_1/amd with 12 atoms in the primitive cell, and didn't keep that symmetry.", "Learned potentials relaxed some other structures of this formula and put them higher, and DFT didn't calculate them, so one may still be lower.", "In our tests on oxides of tetravalent or pentavalent Cr, so narrow a gap in r²SCAN with a U was typically a quarter of HSE06's. So it may be several times too narrow, though the only one that we could set against measurement was too wide."]}, "run_times": {"this_property": ["Our DFT code, r²SCAN+U single point (12 atoms, 360 k-points, spin-polarised): 49 s on 4 vCPUs (AMD EPYC).", "Our DFT code, r²SCAN+U single point, 43 runs (spin-polarised): from 35 s (12 atoms, 360 k-points) to 1.8 min (24 atoms, 180 k-points) on 16 vCPUs (AMD EPYC), summing to 49 min.", "Our DFT code, PBEsol+U single point, 5 runs (12 atoms, spin-polarised): from 6 s (32 k-points, light settings) to 32 s (256 k-points) on 4 vCPUs (AMD EPYC), summing to 64 s.", "Our DFT code, PBEsol+U search for the lowest filling of the orbitals, 2 runs (12 atoms, 3×3×3 k-mesh, spin-polarised, light settings): 7 to 55 s each on 4 vCPUs (AMD EPYC).", "Our DFT code, PBEsol+U relaxation (12 atoms, 5×5×5 k-mesh, spin-polarised, 9 steps): 2.2 min on 4 vCPUs (AMD EPYC).", "Our DFT code, PBEsol+U relaxation (12 atoms, 256 k-points, spin-polarised, 2 steps): 18 s on 16 vCPUs (AMD EPYC).", "Our DFT code, PBEsol+U single point with band energies (12 atoms, 256 k-points, bands at 97 k-points, spin-polarised): 18 s on 16 vCPUs (AMD EPYC).", "Our DFT code, PBEsol+U single point with band energies, 2 runs (12 atoms, 256 k-points, spin-polarised): 30 s (bands at 10 k-points) and 35 s (bands at 39 k-points) on 4 vCPUs (AMD EPYC).", "Our DFT code, PBEsol+U DFPT permittivity and Born charges with their ground state (12 atoms, 256 k-points, 256-point k-mesh for the field's response in a reduced basis, 1,152-point k-mesh for the sum of the electric susceptibility, spin-polarised): 2.7 min on 16 vCPUs (AMD EPYC).", "phonopy, phonon spectrum and thermal properties from given force constants (12 atoms): 5 s on 4 vCPUs (Intel Xeon).", "phonopy, phonon spectrum and thermal properties from given force constants (12 atoms): 13 s on 1 vCPU (Intel Xeon).", "phonopy, phonon density of states from given force constants (12 atoms): 4 s on 1 vCPU (Intel Xeon).", "phonopy, phonon dispersion from given force constants (12 atoms): 1 s on 1 vCPU (Intel Xeon).", "Together these used 14 vCPU-hours."]}}